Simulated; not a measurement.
{"formula": "PbCdMn2F8", "space_group": "Cmmm", "property": "magnetic ordering temperature, exchange couplings and magnons", "method": {"name": "r²SCAN+U (U = 1.7 eV on Mn) fit to collinear orders' energies, with a classical Monte Carlo", "program": "The DFT code and UppASD 6.0.2", "known_error": "On oxides and fluorides with a U it was mostly too low, and came within a quarter of the measured ordering temperature for 7 of 9 in our first test but only 1 of 11 in a second, where it gave 0.1 to 2 times the measured one, and it was far too high for a ferromagnetic iodide."}, "notes": ["These values belong to the calculated collinear order, which may well not be the real one, and another order would have others.", "The couplings are from the energies of collinear orders, with the relaxed crystal held. 16 runs were made, in cells of up to 24 atoms. The k-meshes have 30 to 72 points.", "The Curie–Weiss temperature is much rougher than an ordering temperature, and can have the wrong sign where couplings compete.", "A coupling's neighbours are the number of such pairs that an atom of its first site has, on average.", "With the same couplings, quantum spins S would have mean-field and Curie–Weiss temperatures (S + 1)/S times as large as these classical ones.", "With a U the couplings and magnons may still be too strong. Classical spins order too low, which can hide that in the temperature.", "The values leave out spin–orbit coupling.", "The remaining notes are on the crystal's structure and ground state.", "In our tests on five chlorides and bromides, the gap in r²SCAN with a U was up to 1.5 eV too narrow. We have tested no fluoride, whose gap may be several eV too narrow.", "r²SCAN+U can choose the wrong magnetic order, or give one to a crystal that really has none."], "caution": "Some of these results are doubtful; see the notes after them.", "structure": {"cell": {"a": 7.25, "b": 7.309, "c": 6.952}, "sites": [["Pb", "2a", 0, 0, 0], ["Cd", "2d", 0, 0, 0.5], ["Mn", "4l", 0, 0.5, 0.2583], ["F", "4i", 0, 0.3287, 0], ["F", "4j", 0, 0.3111, 0.5], ["F", "8o", 0.2131, 0, 0.2697]], "relaxed_in": "r²SCAN+U (U = 1.7 eV on Mn)", "starting_structure": "a calculated one from the Alexandria database"}, "values": {"neel_temperature_K": null, "mean_field_temperature_K": null, "curie_weiss_temperature_K": -6.8, "model_keeps_the_order": null, "magnon_bandwidth_meV": null, "mean_spins_with_what_they_induce_μB": {"Mn": 5.0}, "chief_couplings": [{"pair": "Mn–Mn", "distance_Å": 3.36, "neighbours": 1, "spins": "parallel", "J_meV": 0.28}, {"pair": "Mn–Mn", "distance_Å": 3.59, "neighbours": 1, "spins": "opposed", "J_meV": -1.32}, {"pair": "Mn–Mn", "distance_Å": 6.15, "neighbours": 4, "spins": "opposed", "J_meV": -0.12}, {"pair": "Mn–Mn", "distance_Å": 7.25, "neighbours": 2, "spins": "parallel", "J_meV": -0.12}]}, "ground_state": {"method": "r²SCAN+U", "program": "dft", "energy_above_hull_meV_per_atom": 56, "magnetic_order": "antiferromagnetic"}, "notes_on_the_results": {"notes": ["They are fitted to E = −Σ J e·e over pairs of unit vectors, so a positive J favours parallel spins. There are 7 couplings, out to 7.2 Å, which take in those of longer bonds. Of the couplings, 3 are too small to tell from none, and taken as none. The fit misses the energies by 0.08 meV per spin, where those energies span 2.2 meV per spin. So large a misfit could hide weak couplings that matter, so the results are rough.", "All of one atom's couplings add up to: Mn +1.84 meV. In such a sum each counts as positive where it favours this order. In the model, parallel spins lie 1.8 meV per spin above this order, with the structure held.", "Cooled in UppASD, the model ends in a spiral or canted state, 0.06 meV per spin below this order. That gain is 6.0% of the cooled state's energy. In that state the Mn–Mn pairs at 6.15 Å that are opposed in this order have a mean cosine of −0.50, and the Mn–Mn pairs at 7.25 Å that are parallel in this order have a mean cosine of −0.50. The gain is under twice what the fit misses its own energies by, so it doesn't show which state is really lower.", "In a classical Monte Carlo (UppASD) the cooled state orders at 2.7 K, against 7.6 K in mean field. Since that state isn't the collinear order that was calculated, neither of its temperatures is given as a value."]}, "run_times": {"this_property": ["r²SCAN+U single point, 11 runs (spin-polarised): from 8 s (12 atoms, 72 k-points) to 16 s (24 atoms, 32 k-points) on 4 vCPUs (AMD EPYC), summing to 2.3 min.", "r²SCAN+U single point, 5 runs (24 atoms, 30 k-points, spin-polarised): 4 to 7 s each on 16 vCPUs (AMD EPYC), summing to 28 s.", "UppASD, classical Heisenberg Monte Carlo temperature scan with the model's ground state (4 spins and 16 couplings per cell, supercells of some thousands of spins): 38 s on 16 vCPUs (AMD EPYC).", "Together these used 27 vCPU-minutes."]}}